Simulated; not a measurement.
{"formula": "Fe5Sb(PO4)6", "space_group": "P1", "property": "electric field gradients and quadrupole couplings", "method": {"name": "r²SCAN+U (U = 2.5 eV on Fe)", "program": "dft", "known_error": "In our tests on 74 crystals, none a known magnet or with a U, 83 quadrupole couplings lay typically 10% from the measured ones, but small ones can be far off, and in four salts with nearly degenerate d orbitals Fe's Mössbauer splittings were mostly 1.6 to 3 times too large."}, "notes": ["The gradients are for atoms at rest. Vzz is the tensor's principal value of largest size. A coupling is the size of eQVzz/h, for the isotope's tabulated quadrupole moment Q (Stone, IAEA, INDC(NDS)-0833, 2021). A site's number counts its element's sites in the structure's order.", "Spin–orbit coupling is left out, which can move the gradients at and beside Sb. In our tests it moved some heavy elements' by next to nothing, and Bi's in Bi₂Se₃ by over half.", "The gradients are those of the magnetic state, whose order, uneven filling of the orbitals or slight distortion can give a site a gradient or an asymmetry that the structure's symmetry forbids. Where it makes a site's atoms differ, the largest is given. An NQR line leaves out the hyperfine field of that order, which would split it.", "The remaining notes are on the crystal's structure and ground state.", "In our tests on oxides, the gap in r²SCAN with a U missed measured ones by 0.5 eV on average, and was about as often too wide as too narrow.", "r²SCAN+U can choose the wrong magnetic order, or give one to a crystal that really has none.", "With a U, an order of the d orbitals can distort a crystal far more than it really does."], "caution": "Some of these results are doubtful; see the notes after them.", "structure": {"cell": {"a": 8.472, "b": 8.536, "c": 8.541, "alpha": 60.42, "beta": 60.64, "gamma": 60.67}, "sites": [["Fe", "1a", 0, 0, 0], ["Fe", "1a", 0.1367, 0.1405, 0.1401], ["Fe", "1a", 0.3498, 0.3496, 0.3489], ["Fe", "1a", 0.4931, 0.4942, 0.4945], ["Fe", "1a", 0.6364, 0.6383, 0.6382], ["Sb", "1a", 0.8504, 0.8522, 0.8512], ["P", "1a", 0.0397, 0.4499, 0.7401], ["P", "1a", 0.2459, 0.9501, 0.5348], ["P", "1a", 0.4471, 0.7398, 0.0396], ["P", "1a", 0.5342, 0.2464, 0.95], ["P", "1a", 0.739, 0.0407, 0.4484], ["P", "1a", 0.9474, 0.5348, 0.2467], ["O", "1a", 0.0001, 0.6116, 0.8055], ["O", "1a", 0.0463, 0.2609, 0.9072], ["O", "1a", 0.0787, 0.9333, 0.7373], ["O", "1a", 0.1059, 0.5042, 0.3032], ["O", "1a", 0.1739, 0.9913, 0.3839], ["O", "1a", 0.2374, 0.437, 0.5855], ["O", "1a", 0.2551, 0.9046, 0.0493], ["O", "1a", 0.301, 0.1088, 0.5045], ["O", "1a", 0.3834, 0.1735, 0.9903], ["O", "1a", 0.4004, 0.7533, 0.5584], ["O", "1a", 0.436, 0.5828, 0.2342], ["O", "1a", 0.4969, 0.6745, 0.8821], ["O", "1a", 0.5038, 0.3001, 0.1089], ["O", "1a", 0.5547, 0.4031, 0.7547], ["O", "1a", 0.5831, 0.2362, 0.4343], ["O", "1a", 0.6072, 0.8083, 0.0023], ["O", "1a", 0.6737, 0.8828, 0.4964], ["O", "1a", 0.7382, 0.0797, 0.9329], ["O", "1a", 0.7492, 0.556, 0.4013], ["O", "1a", 0.8039, 0.0033, 0.6104], ["O", "1a", 0.8839, 0.4978, 0.6709], ["O", "1a", 0.905, 0.0515, 0.2585], ["O", "1a", 0.932, 0.7369, 0.0792], ["O", "1a", 0.9887, 0.3847, 0.1748]], "relaxed_in": "r²SCAN+U (U = 2.5 eV on Fe)", "starting_structure": "a calculated one from the Materials Project"}, "values": {"sites": {"Fe1": {"Vzz_1e21_V_per_m2": 21.3, "asymmetry": 0.56}, "Fe2": {"Vzz_1e21_V_per_m2": 1.91, "asymmetry": 0.44}, "Fe3": {"Vzz_1e21_V_per_m2": 1.39, "asymmetry": 0.42}, "Fe4": {"Vzz_1e21_V_per_m2": 21.7, "asymmetry": 0.31}, "Fe5": {"Vzz_1e21_V_per_m2": 1.06, "asymmetry": 0.5}, "Sb": {"Vzz_1e21_V_per_m2": 1.14, "asymmetry": 0.82, "Vzz_axis": "towards a neighbouring O", "isotope": "121Sb", "quadrupole_coupling_size_MHz": 15.0, "highest_NQR_line_MHz": 4.08}, "P1": {"Vzz_1e21_V_per_m2": 3.63, "asymmetry": 0.43}, "P2": {"Vzz_1e21_V_per_m2": 3.88, "asymmetry": 0.26}, "P3": {"Vzz_1e21_V_per_m2": 3.6, "asymmetry": 0.55}, "P4": {"Vzz_1e21_V_per_m2": 3.96, "asymmetry": 0.22}, "P5": {"Vzz_1e21_V_per_m2": 3.71, "asymmetry": 0.49}, "P6": {"Vzz_1e21_V_per_m2": 3.74, "asymmetry": 0.26}, "O1": {"Vzz_1e21_V_per_m2": 14.8, "asymmetry": 0.19, "isotope": "17O", "quadrupole_coupling_size_MHz": 9.16, "highest_NQR_line_MHz": 2.73}, "O2": {"Vzz_1e21_V_per_m2": 9.92, "asymmetry": 0.63, "isotope": "17O", "quadrupole_coupling_size_MHz": 6.14, "highest_NQR_line_MHz": 1.73}, "O3": {"Vzz_1e21_V_per_m2": 11.3, "asymmetry": 0.98, "isotope": "17O", "quadrupole_coupling_size_MHz": 7.01, "highest_NQR_line_MHz": 1.86}, "O4": {"Vzz_1e21_V_per_m2": 10.3, "asymmetry": 0.14, "isotope": "17O", "quadrupole_coupling_size_MHz": 6.37, "highest_NQR_line_MHz": 1.9}, "O5": {"Vzz_1e21_V_per_m2": 10.0, "asymmetry": 0.14, "isotope": "17O", "quadrupole_coupling_size_MHz": 6.2, "highest_NQR_line_MHz": 1.85}, "O6": {"Vzz_1e21_V_per_m2": 9.51, "asymmetry": 0.73, "isotope": "17O", "quadrupole_coupling_size_MHz": 5.89, "highest_NQR_line_MHz": 1.63}, "O7": {"Vzz_1e21_V_per_m2": 9.92, "asymmetry": 0.67, "isotope": "17O", "quadrupole_coupling_size_MHz": 6.14, "highest_NQR_line_MHz": 1.71}, "O8": {"Vzz_1e21_V_per_m2": 10.3, "asymmetry": 0.15, "isotope": "17O", "quadrupole_coupling_size_MHz": 6.36, "highest_NQR_line_MHz": 1.9}, "O9": {"Vzz_1e21_V_per_m2": 9.99, "asymmetry": 0.16, "isotope": "17O", "quadrupole_coupling_size_MHz": 6.19, "highest_NQR_line_MHz": 1.85}, "O10": {"Vzz_1e21_V_per_m2": 9.52, "asymmetry": 0.59, "isotope": "17O", "quadrupole_coupling_size_MHz": 5.9, "highest_NQR_line_MHz": 1.67}, "O11": {"Vzz_1e21_V_per_m2": 9.46, "asymmetry": 0.69, "isotope": "17O", "quadrupole_coupling_size_MHz": 5.85, "highest_NQR_line_MHz": 1.63}, "O12": {"Vzz_1e21_V_per_m2": 10.2, "asymmetry": 0.16, "isotope": "17O", "quadrupole_coupling_size_MHz": 6.33, "highest_NQR_line_MHz": 1.89}, "O13": {"Vzz_1e21_V_per_m2": 10.3, "asymmetry": 0.16, "isotope": "17O", "quadrupole_coupling_size_MHz": 6.35, "highest_NQR_line_MHz": 1.9}, "O14": {"Vzz_1e21_V_per_m2": 9.53, "asymmetry": 0.57, "isotope": "17O", "quadrupole_coupling_size_MHz": 5.9, "highest_NQR_line_MHz": 1.67}, "O15": {"Vzz_1e21_V_per_m2": 9.47, "asymmetry": 0.7, "isotope": "17O", "quadrupole_coupling_size_MHz": 5.86, "highest_NQR_line_MHz": 1.63}, "O16": {"Vzz_1e21_V_per_m2": 14.7, "asymmetry": 0.21, "isotope": "17O", "quadrupole_coupling_size_MHz": 9.13, "highest_NQR_line_MHz": 2.72}, "O17": {"Vzz_1e21_V_per_m2": 10.3, "asymmetry": 0.16, "isotope": "17O", "quadrupole_coupling_size_MHz": 6.35, "highest_NQR_line_MHz": 1.89}, "O18": {"Vzz_1e21_V_per_m2": -11.4, "asymmetry": 0.96, "isotope": "17O", "quadrupole_coupling_size_MHz": 7.03, "highest_NQR_line_MHz": 1.87}, "O19": {"Vzz_1e21_V_per_m2": 9.56, "asymmetry": 0.62, "isotope": "17O", "quadrupole_coupling_size_MHz": 5.92, "highest_NQR_line_MHz": 1.67}, "O20": {"Vzz_1e21_V_per_m2": 14.8, "asymmetry": 0.19, "isotope": "17O", "quadrupole_coupling_size_MHz": 9.16, "highest_NQR_line_MHz": 2.73}, "O21": {"Vzz_1e21_V_per_m2": 10.2, "asymmetry": 0.17, "isotope": "17O", "quadrupole_coupling_size_MHz": 6.34, "highest_NQR_line_MHz": 1.89}, "O22": {"Vzz_1e21_V_per_m2": 9.92, "asymmetry": 0.65, "isotope": "17O", "quadrupole_coupling_size_MHz": 6.14, "highest_NQR_line_MHz": 1.72}, "O23": {"Vzz_1e21_V_per_m2": 11.4, "asymmetry": 0.97, "isotope": "17O", "quadrupole_coupling_size_MHz": 7.03, "highest_NQR_line_MHz": 1.87}, "O24": {"Vzz_1e21_V_per_m2": 9.99, "asymmetry": 0.14, "isotope": "17O", "quadrupole_coupling_size_MHz": 6.18, "highest_NQR_line_MHz": 1.85}}}, "ground_state": {"method": "r²SCAN+U", "program": "dft", "energy_above_hull_meV_per_atom": 23, "magnetic_order": "ferrimagnetic", "kind_of_order_is_decided_in_this_method": false}, "notes_on_the_results": {"notes": ["By Löwdin's projections, Sb's p orbital along the axis of Vzz holds 0.56 electrons, and the two across it 0.56 each on average. These counts move charge from anions to cations, so they compare only between sites with like neighbours, and to about 0.03 electron. In our tests an imbalance of under 0.2 electron followed the gradient poorly.", "Where the asymmetry is near 1, Vzz's sign and axis say little.", "The remaining notes are on the crystal's structure and ground state.", "The crystal's structure is within 0.1 Å of space group R3.", "The crystal's relaxation began in space group R3 with 36 atoms in the primitive cell, and didn't keep that symmetry.", "The magnetic order is undecided, since the lowest states are too close to rank with confidence.", "The electrons with a U may settle in several states, and this is the lowest that a search found in this cell."]}, "run_times": {"this_property": ["r²SCAN+U single point with electric field gradients (36 atoms, 144 k-points, spin-polarised): 5.0 min on 16 vCPUs (AMD EPYC).", "r²SCAN+U single point (36 atoms, 144 k-points, spin-polarised): 6.9 min on 16 vCPUs (AMD EPYC).", "Together these used 3.2 vCPU-hours."]}}